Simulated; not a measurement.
{"formula": "Mg3HfRh4", "space_group": "P4/mmm", "property": "electric field gradients and quadrupole couplings", "method": {"name": "r²SCAN", "program": "dft", "known_error": "In our tests on 74 crystals, 83 quadrupole couplings of various elements lay typically 10% from the measured ones, and within 25% four times in five, though small ones can be far off."}, "notes": ["The gradients are for atoms at rest. Vzz is the tensor's principal value of largest size. A coupling is the size of eQVzz/h, for the isotope's tabulated quadrupole moment Q (Stone, IAEA, INDC(NDS)-0833, 2021). A site's number counts its element's sites in the structure's order.", "Spin–orbit coupling is left out, which can move the gradients at and beside Hf. In our tests it moved some heavy elements' by next to nothing, and Bi's in Bi₂Se₃ by over half."], "caution": "Some of these results are doubtful; see the notes after them.", "values": {"sites": {"Mg1": {"Vzz_1e21_V_per_m2": 0.07, "asymmetry": 0.0, "Vzz_axis": "along c", "isotope": "25Mg", "quadrupole_coupling_size_MHz": 0.35, "highest_NQR_line_MHz": 0.105}, "Mg2": {"Vzz_1e21_V_per_m2": 0.07, "asymmetry": 0.0, "Vzz_axis": "along c", "isotope": "25Mg", "quadrupole_coupling_size_MHz": 0.321, "highest_NQR_line_MHz": 0.096}, "Mg3": {"Vzz_1e21_V_per_m2": -0.03}, "Hf": {"Vzz_1e21_V_per_m2": 0.58, "asymmetry": 0.0, "isotope": "177Hf", "quadrupole_coupling_size_MHz": 47.5, "highest_NQR_line_MHz": 10.2}, "Rh": {"Vzz_1e21_V_per_m2": -3.29, "asymmetry": 0.84}}}, "structure": {"cell": {"a": 4.418, "c": 6.264}, "sites": [["Mg", "1a", 0, 0, 0], ["Mg", "1b", 0, 0, 0.5], ["Mg", "1c", 0.5, 0.5, 0], ["Hf", "1d", 0.5, 0.5, 0.5], ["Rh", "4i", 0, 0.5, 0.2496]], "relaxed_in": "r²SCAN", "starting_structure": "a calculated one from the Open Quantum Materials Database"}, "ground_state": {"method": "r²SCAN", "program": "dft", "energy_above_hull_meV_per_atom": 0, "magnetic_order": "none"}, "notes_on_the_results": {"notes": ["At Mg3, a coarser mesh of k-points changes the gradient by 26%.", "At Hf and Rh, a coarser mesh of k-points may change the gradient by up to a quarter, or by 0.04 × 10²¹ V/m² where it is small.", "At Mg3 the asymmetry comes out as 0.00, with Vzz along c, and 25Mg's coupling and highest NQR line as 0.163 and 0.049 MHz. Only Vzz is given as a value, and it shows only that the gradient is near zero, since in a metal so small a one may be mostly the k-mesh's noise.", "Where the asymmetry is near 1, Vzz's sign and axis say little."]}, "run_times": {"this_property": ["r²SCAN single point with electric field gradients (8 atoms, 3,042 k-points): 13 s on 16 vCPUs (AMD EPYC).", "r²SCAN single point with electric field gradients (8 atoms, 1,400 k-points): 24 s on 4 vCPUs (AMD EPYC).", "Together these used 5.1 vCPU-minutes."]}}